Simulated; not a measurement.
{"formula": "HgInPSe", "space_group": "R3m", "property": "electric field gradients and quadrupole couplings", "method": {"name": "r²SCAN+rVV10", "program": "dft", "known_error": "These runs use's own PAW data, which differ from the ground state's."}, "notes": ["The gradients are for atoms at rest. Vzz is the tensor's principal value of largest size. A coupling is the size of eQVzz/h, for the isotope's tabulated quadrupole moment Q (Stone, IAEA, INDC(NDS)-0833, 2021).", "Spin–orbit coupling is left out, which can move the gradients at and beside Hg and In. In our tests it moved some heavy elements' by next to nothing, and Bi's in Bi₂Se₃ by over half.", "We haven't compared a gradient at Hg with measurement, so the known error doesn't cover it.", "The remaining notes are on the crystal's structure and ground state.", "The ground state's two gaps alone don't show whether spin–orbit coupling has inverted the bands."], "caution": "The crystal's structure or ground state is in some doubt; see the notes after the results.", "structure": {"cell": {"a": 4.213, "c": 21.064}, "sites": [["Hg", "3a", 0, 0, 0], ["In", "3a", 0, 0, 0.4868], ["P", "3a", 0, 0, 0.1171], ["Se", "3a", 0, 0, 0.6111]], "relaxed_in": "r²SCAN+rVV10", "starting_structure": "a calculated one, made by putting other elements into a structure from the Materials Project or the Crystallography Open Database and relaxing it with the learned potential PET-OMat"}, "values": {"sites": {"Hg": {"Vzz_1e21_V_per_m2": -23.3, "asymmetry": 0.0, "Vzz_axis": "along c (towards a neighbouring P)", "isotope": "201Hg", "quadrupole_coupling_size_MHz": 218, "highest_NQR_line_MHz": 109}, "In": {"Vzz_1e21_V_per_m2": 7.67, "asymmetry": 0.0, "isotope": "115In", "quadrupole_coupling_size_MHz": 143, "highest_NQR_line_MHz": 23.9}, "P": {"Vzz_1e21_V_per_m2": 0.93, "asymmetry": 0.0}, "Se": {"Vzz_1e21_V_per_m2": 8.04, "asymmetry": 0.0}}}, "ground_state": {"method": "r²SCAN+rVV10", "program": "dft", "energy_above_hull_meV_per_atom": 29, "magnetic_order": "none"}, "notes_on_the_results": {"notes": ["The remaining notes are on the crystal's structure and ground state.", "In r²SCAN+rVV10, a gap as narrow as this crystal's is often half the real one, or less."]}, "run_times": {"this_property": ["r²SCAN+rVV10 single point with electric field gradients (4 atoms, 392 k-points): 9 s on 4 vCPUs (Intel Xeon)."]}}